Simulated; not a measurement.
{"formula": "Ag4Zn8In", "space_group": "Pmm2", "property": "electric field gradients and quadrupole couplings", "method": {"name": "r²SCAN", "program": "dft", "known_error": "In our tests on 74 crystals, 83 quadrupole couplings of various elements lay typically 10% from the measured ones, and within 25% four times in five, though small ones can be far off."}, "notes": ["The gradients are for atoms at rest. Vzz is the tensor's principal value of largest size. A coupling is the size of eQVzz/h, for the isotope's tabulated quadrupole moment Q (Stone, IAEA, INDC(NDS)-0833, 2021). A site's number counts its element's sites in the structure's order.", "Spin–orbit coupling is left out, which can move the gradients at and beside In. In our tests it moved some heavy elements' by next to nothing, and Bi's in Bi₂Se₃ by over half."], "caution": "Some of these results are doubtful; see the notes after them.", "values": {"sites": {"Ag1": {"Vzz_1e21_V_per_m2": 3.0, "asymmetry": 0.49}, "Ag2": {"Vzz_1e21_V_per_m2": null}, "Ag3": {"Vzz_1e21_V_per_m2": -0.74, "asymmetry": 0.58}, "Ag4": {"Vzz_1e21_V_per_m2": -5.3, "asymmetry": 0.48}, "Zn1": {"Vzz_1e21_V_per_m2": 1.24, "asymmetry": 0.93, "isotope": "67Zn", "quadrupole_coupling_size_MHz": 3.67, "highest_NQR_line_MHz": 0.982}, "Zn2": {"Vzz_1e21_V_per_m2": 2.81, "asymmetry": 0.1, "isotope": "67Zn", "quadrupole_coupling_size_MHz": 8.29, "highest_NQR_line_MHz": 2.48}, "Zn3": {"Vzz_1e21_V_per_m2": -2.39, "asymmetry": 0.43, "isotope": "67Zn", "quadrupole_coupling_size_MHz": 7.05, "highest_NQR_line_MHz": 2.05}, "Zn4": {"Vzz_1e21_V_per_m2": 2.86, "asymmetry": 0.77, "isotope": "67Zn", "quadrupole_coupling_size_MHz": 8.45, "highest_NQR_line_MHz": 2.32}, "Zn5": {"Vzz_1e21_V_per_m2": -1.75, "asymmetry": 0.09, "isotope": "67Zn", "quadrupole_coupling_size_MHz": 5.17, "highest_NQR_line_MHz": 1.55}, "Zn6": {"Vzz_1e21_V_per_m2": 1.27, "asymmetry": 0.93, "isotope": "67Zn", "quadrupole_coupling_size_MHz": 3.76, "highest_NQR_line_MHz": 1.0}, "Zn7": {"Vzz_1e21_V_per_m2": -1.58, "asymmetry": 0.22, "isotope": "67Zn", "quadrupole_coupling_size_MHz": 4.65, "highest_NQR_line_MHz": 1.38}, "Zn8": {"Vzz_1e21_V_per_m2": -1.53, "asymmetry": 0.52, "isotope": "67Zn", "quadrupole_coupling_size_MHz": 4.52, "highest_NQR_line_MHz": 1.29}, "In": {"Vzz_1e21_V_per_m2": 9.54, "asymmetry": 0.32, "Vzz_axis": "along b", "isotope": "115In", "quadrupole_coupling_size_MHz": 178, "highest_NQR_line_MHz": 29.4}}}, "structure": {"cell": {"a": 2.824, "b": 4.352, "c": 17.31}, "sites": [["Ag", "1a", 0, 0, 0], ["Ag", "1b", 0, 0.5, 0.1876], ["Ag", "1c", 0.5, 0, 0.4221], ["Ag", "1d", 0.5, 0.5, 0.6214], ["Zn", "1a", 0, 0, 0.2836], ["Zn", "1a", 0, 0, 0.5579], ["Zn", "1b", 0, 0.5, 0.4723], ["Zn", "1b", 0, 0.5, 0.8991], ["Zn", "1c", 0.5, 0, 0.1414], ["Zn", "1c", 0.5, 0, 0.8617], ["Zn", "1d", 0.5, 0.5, 0.0467], ["Zn", "1d", 0.5, 0.5, 0.3268], ["In", "1a", 0, 0, 0.7193]], "relaxed_in": "r²SCAN", "starting_structure": "a calculated one from the Alexandria database"}, "ground_state": {"method": "r²SCAN", "program": "dft", "energy_above_hull_meV_per_atom": 51, "magnetic_order": "none"}, "notes_on_the_results": {"notes": ["In 10²¹ V/m², Vzz comes out as +1.26 (asymmetry 0.86) at Ag2. That isn't given as a value, since it changes much with the k-points.", "By Löwdin's projections, In's p orbital along the axis of Vzz holds 0.80 electrons, and the two across it 0.92 each on average. These counts move charge from anions to cations, so they compare only between sites with like neighbours, and to about 0.03 electron. In our tests an imbalance of under 0.2 electron followed the gradient poorly.", "At Ag1, Ag3, Ag4, Zn1, Zn2, Zn3, Zn4, Zn5, Zn6, Zn7 and Zn8, a coarser mesh of k-points may change the gradient by up to a quarter, or by 0.04 × 10²¹ V/m² where it is small.", "Where the asymmetry is near 1, Vzz's sign and axis say little."]}, "run_times": {"this_property": ["r²SCAN single point with electric field gradients, 2 runs (13 atoms): 19 s (384 k-points) and 32 s (864 k-points) on 16 vCPUs (Intel Xeon).", "r²SCAN single point (13 atoms, 384 k-points): 35 s on 16 vCPUs (Intel Xeon).", "Together these used 23 vCPU-minutes."]}}